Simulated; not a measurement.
{"formula": "C14H18Cl2N2Pt", "space_group": "P2_1/c", "property": "electric field gradients and quadrupole couplings", "method": {"name": "r²SCAN+rVV10", "program": "dft", "known_error": "In our tests on 74 crystals, 83 quadrupole couplings of various elements lay typically 10% from the measured ones, and within 25% four times in five, though small ones can be far off."}, "notes": ["The gradients are for atoms at rest. Vzz is the tensor's principal value of largest size. A coupling is the size of eQVzz/h, for the isotope's tabulated quadrupole moment Q (Stone, IAEA, INDC(NDS)-0833, 2021). A site's number counts its element's sites in the structure's order.", "Spin–orbit coupling is left out, which can move the gradients at and beside Pt. In our tests it moved some heavy elements' by next to nothing, and Bi's in Bi₂Se₃ by over half.", "Our tests had no ²H, and no ¹⁴N in a molecule. Where water or a CH₃, NH₃ or NH₄ group turns, a measured coupling is an average, and can be far smaller.", "The remaining notes are on the crystal's structure and ground state.", "In a crystal of molecules, the gap in r²SCAN+rVV10 was typically 35 to 45% narrower than by G₀W₀ in our tests.", "With spin–orbit coupling a gap in r²SCAN+rVV10 is usually too narrow, so it needn't be nearer the real one than the gap without."], "caution": "Some of these results are doubtful; see the notes after them.", "structure": {"cell": {"a": 7.711, "b": 7.135, "c": 14.576, "beta": 115.51}, "sites": [["N", "4e", 0.1247, 0.0739, 0.1482], ["H", "4e", 0.0662, 0.6842, 0.6923], ["H", "4e", 0.1941, 0.1606, 0.618], ["H", "4e", 0.2032, 0.6019, 0.8759], ["H", "4e", 0.2831, 0.1583, 0.9731], ["H", "4e", 0.2998, 0.5701, 0.3453], ["H", "4e", 0.3581, 0.5719, 0.2402], ["H", "4e", 0.3721, 0.1116, 0.5103], ["H", "4e", 0.4758, 0.5157, 0.6398], ["H", "4e", 0.4836, 0.7156, 0.5121], ["Pt", "2a", 0, 0, 0], ["C", "4e", 0.1286, 0.548, 0.7194], ["C", "4e", 0.2039, 0.2446, 0.1781], ["C", "4e", 0.2082, -0.0015, 0.3212], ["C", "4e", 0.2902, 0.1743, 0.3534], ["C", "4e", 0.289, 0.1996, 0.779], ["C", "4e", 0.3708, 0.2296, 0.4624], ["C", "4e", 0.3722, 0.0075, 0.8069], ["Cl", "4e", 0.1633, 0.719, 0.0408]], "relaxed_in": "r²SCAN+rVV10", "starting_structure": "a measured one from the Crystallography Open Database"}, "values": {"sites": {"N": {"Vzz_1e21_V_per_m2": -3.12, "asymmetry": 0.18, "isotope": "14N", "quadrupole_coupling_size_MHz": 1.54, "highest_NQR_line_MHz": 1.23}, "H1": {"Vzz_1e21_V_per_m2": 2.83, "asymmetry": 0.09, "isotope": "2H", "quadrupole_coupling_size_MHz": 0.196, "highest_NQR_line_MHz": 0.151}, "H2": {"Vzz_1e21_V_per_m2": 2.78, "asymmetry": 0.09, "isotope": "2H", "quadrupole_coupling_size_MHz": 0.192, "highest_NQR_line_MHz": 0.149}, "H3": {"Vzz_1e21_V_per_m2": 2.77, "asymmetry": 0.07, "isotope": "2H", "quadrupole_coupling_size_MHz": 0.191, "highest_NQR_line_MHz": 0.147}, "H4": {"Vzz_1e21_V_per_m2": 2.61, "asymmetry": 0.04, "isotope": "2H", "quadrupole_coupling_size_MHz": 0.18, "highest_NQR_line_MHz": 0.137}, "H5": {"Vzz_1e21_V_per_m2": 2.77, "asymmetry": 0.03, "isotope": "2H", "quadrupole_coupling_size_MHz": 0.191, "highest_NQR_line_MHz": 0.145}, "H6": {"Vzz_1e21_V_per_m2": 2.74, "asymmetry": 0.04, "isotope": "2H", "quadrupole_coupling_size_MHz": 0.19, "highest_NQR_line_MHz": 0.144}, "H7": {"Vzz_1e21_V_per_m2": 2.79, "asymmetry": 0.04, "isotope": "2H", "quadrupole_coupling_size_MHz": 0.193, "highest_NQR_line_MHz": 0.147}, "H8": {"Vzz_1e21_V_per_m2": 2.73, "asymmetry": 0.02, "isotope": "2H", "quadrupole_coupling_size_MHz": 0.189, "highest_NQR_line_MHz": 0.143}, "H9": {"Vzz_1e21_V_per_m2": 2.74, "asymmetry": 0.04, "isotope": "2H", "quadrupole_coupling_size_MHz": 0.189, "highest_NQR_line_MHz": 0.144}, "Pt": {"Vzz_1e21_V_per_m2": null}, "C1": {"Vzz_1e21_V_per_m2": -2.89, "asymmetry": 0.82}, "C2": {"Vzz_1e21_V_per_m2": -2.75, "asymmetry": 0.77}, "C3": {"Vzz_1e21_V_per_m2": 2.87, "asymmetry": 0.03}, "C4": {"Vzz_1e21_V_per_m2": 3.79, "asymmetry": 0.15}, "C5": {"Vzz_1e21_V_per_m2": 2.85, "asymmetry": 0.16}, "C6": {"Vzz_1e21_V_per_m2": 0.84, "asymmetry": 0.43}, "C7": {"Vzz_1e21_V_per_m2": 0.89, "asymmetry": 0.72}, "Cl": {"Vzz_1e21_V_per_m2": 21.2, "asymmetry": 0.12, "Vzz_axis": "towards a neighbouring Pt", "isotope": "35Cl", "quadrupole_coupling_size_MHz": 41.8, "highest_NQR_line_MHz": 20.9}}}, "ground_state": {"method": "r²SCAN+rVV10", "program": "dft", "energy_above_hull_meV_per_atom": 152, "magnetic_order": "none"}, "notes_on_the_results": {"notes": ["In 10²¹ V/m², Vzz comes out as −10.4 (asymmetry 0.19) at Pt. That isn't given as a value, since it's what is left of large parts that cancel, on which our codes have disagreed.", "Among the atoms of Cl, Vzz lies along 2 different directions.", "By Löwdin's projections, Cl's p orbital along the axis of Vzz holds 1.61 electrons, and the two across it 1.95 each on average. These counts move charge from anions to cations, so they compare only between sites with like neighbours, and to about 0.03 electron. In our tests such counts followed large changes of a gradient, but not always those of about 10%.", "Where the asymmetry is near 1, Vzz's sign and axis say little."]}, "run_times": {"this_property": ["r²SCAN+rVV10 single point with electric field gradients (74 atoms, 60 k-points): 24 s on 16 vCPUs (AMD EPYC).", "r²SCAN+rVV10 single point (74 atoms, 60 k-points): 50 s on 16 vCPUs (Intel Xeon).", "Together these used 20 vCPU-minutes."]}}